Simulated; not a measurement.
{"formula": "Na3Ag3CuF8", "space_group": "C2/m", "property": "band gap", "method": {"name": "HSE06, without phonons or spin–orbit coupling", "program": "dft", "known_error": "In our tests on 44 magnetic insulators of 3d metals, HSE06 missed the measured gap, mostly an edge of absorption, by 0.7 eV on average, and was usually too wide."}, "notes": ["The least direct gap is taken within one spin.", "Excitations within a partly filled d shell can absorb light far below this gap.", "The remaining notes are on the crystal's structure and ground state.", "r²SCAN can choose the wrong magnetic order, or give one to a crystal that really has none."], "caution": "The crystal's structure or ground state is in some doubt; see the notes after the results.", "values": {"band_gap_eV": 3.5, "gap_type": "between opposite spins", "valence_top_at": "Γ", "conduction_bottom_at": "Γ", "least_direct_gap_eV": 3.51, "least_direct_gap_at": "Γ", "sizes_of_the_largest_moments_within_atomic_spheres_μB": {"Cu": 0.82}}, "structure": {"cell": {"a": 11.305, "b": 6.442, "c": 6.766, "beta": 121.35}, "sites": [["Na", "2a", 0, 0, 0], ["Na", "4e", 0.25, 0.25, 0], ["Ag", "2d", 0, 0.5, 0.5], ["Ag", "4f", 0.25, 0.25, 0.5], ["Cu", "2b", 0, 0.5, 0], ["F", "4i", 0.2345, 0, 0.2137], ["F", "4i", 0.2628, 0, 0.7704], ["F", "8j", 0.0138, 0.2883, 0.8121]], "relaxed_in": "r²SCAN", "starting_structure": "a calculated one from the Alexandria database"}, "ground_state": {"method": "r²SCAN", "program": "dft", "energy_above_hull_meV_per_atom": 30, "band_gap_eV": 1.38, "magnetic_order": "ferromagnetic", "kind_of_order_is_decided_in_this_method": false}, "notes_on_the_results": {"notes": ["The valence top is in the minority spin, and the conduction bottom in the other.", "The remaining notes are on the crystal's structure and ground state.", "The magnetic order is undecided, since the lowest states are too close to rank with confidence.", "The gap depends on the order: in r²SCAN and on the same k-points, another state, with opposed spins and no net moment, has a gap that is 0.10 eV wider."]}, "run_times": {"this_property": ["HSE06 single point with band energies (15 atoms, 36 k-points, bands at 5 k-points, spin-polarised): 71 s on 16 vCPUs (Intel Xeon)."]}}